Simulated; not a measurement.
{"film": "amorphous In–Ga–Zn oxide (In:Ga:Zn = 2:1:3)", "defect": "an oxygen vacancy", "method": "Plane-wave PAW DFT in VASP 6.6.1, with the potentials In_d, Ga_d_GW, Zn, O and H, at 450 eV, in a periodic amorphous cell of about 72 metal atoms, made self-consistent at the one k-point (¼, ¼, ¼). Each run begins with a rough one in PBEsol, which in a charged cell gives a BRMIX warning, as it starts from neutral atoms. Every run is a single point at a structure that r²SCAN relaxed in our DFT code, in a cell that a learned potential had quenched. A defect's structure is a minimum from a search about one site. It needn't be the lowest there, nor its charge the stable one. The cell has one defect for about 100 O, and a uniform background cancels any charge. Its O are matched to the perfect film's by the least movement, which also names any vacant site, and a distance from the defect is from the nearest of that site and its H. The O K edge is the absorption of X-rays by one O's 1s electron, in the dipole approximation, as the mean of three polarisations. The cell is made self-consistent, without spin, with a whole 1s electron or half of one taken from that O and from the cell, in the meta-GGA r²SCAN or LAK. With that density held, the empty levels are found at four special k-points. A line's energy is its level, plus the cost in total energy of the whole hole in the same functional, plus one constant for each method, which puts crystalline ZnO's highest peak at 537.6 eV, the median of seven published spectra, which span 1.1 eV. Lines are Gaussians, 1 eV wide at half height, and there are no vibrations or excitations of a second electron. Everything is for 528 to 548 eV. The edge is where the cross-section first reaches 0.25 Mb, the mean energy is weighted by it, and a peak is a maximum that stands out by 3% of the highest. An initial-state shift is the depth of r²SCAN's 1s level with no hole, less the mean in the perfect cell. For that, the levels of the half of the atoms that lie furthest from the defect are aligned with the perfect cell's. The O is the hydroxyl's, or at a vacancy the one within 4 Å whose level the vacancy changes most, up or down. It's compared with the O at the same site of the perfect film. A film's spectrum would be the mean over all its O. In, Ga and Zn count as bonded to O within 2.65, 2.35 and 2.5 Å, and to H within 2.45, 2.2 and 2.25, and H to O within 1.3.", "film's_making": "The film is modelled by 7 cubic, periodic and stoichiometric cells of 162 atoms, with no surface and no hydrogen of their own. A learned potential cooled each from a melt, at 10 K/ps from 1,900 to 700 K, at no pressure. 3 more of this film's cells were dropped for beginning to crystallise. r²SCAN relaxed the cells to zero pressure, though a cube keeps a shear stress of about 1 GPa, and aged them: it put a vacancy (neutral, and +2) or a proton at each O, or a hydride beside each metal atom, relaxed, undid that and relaxed again, and kept any form that was over 0.04 eV lower with no O–O or metal–metal bond. A wider search can still find lower ones. A sputtered or ALD film isn't made so, and its structure may differ.", "known_errors": "At three sites in r²SCAN with a whole hole, a 3×3×3 mesh in place of the four k-points changed the cross-section by 1% on average, and moved the edge and peaks by at most 0.1 eV, though a faint peak can come or go. No larger cell was tried, and no second code has repeated a spectrum.", "lab_check": "Six measured peaks of crystalline β-Ga₂O₃, In₂O₃ and Mg(OH)₂ were compared with our nearest ones. On the scale that we had fixed beforehand, from the highest peaks of ZnO and MgO, r²SCAN's with a whole hole were 1.0 eV off on average, or 30% of the peaks' spacing, which misses our bar of 15%. That matched different peaks of MgO, so after seeing the spectra we set the scale here on ZnO alone. On it the miss is 0.5 eV (15%) with a whole hole in either functional, which is no fresh test. Half a hole does as well on the oxides, but gives no separate first peak in the hydroxide. The heights weren't checked, and we found no measured spectrum of a film like these or of a defect.", "series": "O K edges: oxygen vacancies in amorphous In–Ga–Zn oxide (In:Ga:Zn = 2:1:3)", "cell": {"name": "cell 1, site 112", "atoms_with_no_defect": "In24 Ga12 Zn36 O90", "side_Å": 12.56, "film's_density_g/cm³": 6.06}, "charge": "0", "metals_about_the_vacant_site_in_the_perfect_film": "In2GaZn", "atoms_within_4_Å_of_the_defect_or_described_below,_by_their_numbers_in_this_cell,_xyz_in_Å": "the vacant site: 0.00 0.00 0.00; In 9: -1.01 0.82 -1.40; In 3: -0.25 -2.19 -0.24; O 129: -0.89 -1.39 1.70; Ga 34: -1.37 0.40 1.90; O 100: 2.37 -0.99 -1.37; O 95: 0.04 1.26 2.63; Zn 54: 2.90 0.71 -0.56; O 98: -1.23 -1.88 -2.13; O 150: -2.34 1.75 1.07; O 157: 0.39 0.52 -3.08; O 133: -0.28 2.99 -1.37; Zn 44: 1.95 0.77 2.64; O 80: 1.37 -3.12 0.79; O 148: 3.16 1.21 1.21; Zn 68: 0.63 -1.79 3.10; Ga 30: 2.12 -0.04 -2.96; Zn 36: 1.48 2.70 -2.17; O 156: 2.52 -1.16 2.83", "about_this_form": ["In r²SCAN this form's highest filled level lies 0.3 to 0.7 eV under the conduction edge. ", "The film doesn't go back once this defect is undone, so its changes include a lasting rearrangement."], "O": "atom 129", "is": "the most changed O within 4 Å", "neighbours_(and_how_many_O_each_metal_has)": "Ga at 1.86 Å (4 O), Zn at 2.10 Å (4 O), Zn at 2.19 Å (4 O), In at 2.19 Å (5 O)", "from_the_defect_Å": 2.37, "in_the_perfect_film": "Ga at 1.89 Å (5 O), Zn at 2.02 Å (4 O), Zn at 2.06 Å (4 O), In at 2.20 Å (6 O)", "moved_from_there_Å": 0.24, "initial-state_shift_in_r²SCAN_eV": 0.54, "of_which_the_change_from_the_perfect_film_eV": 0.42, "absorption_in_the_perfect_film": {"cross-section_in_Mb_at_every_0.5_eV_from_528_eV": {"r²SCAN, whole hole": "0.00 0.00 0.00 0.00 0.00 0.01 0.03 0.08 0.18 0.37 0.62 0.87 1.05 1.12 1.07 0.92 0.76 0.64 0.53 0.43 0.45 0.59 0.71 0.74 0.72 0.69 0.67 0.63 0.61 0.60 0.53 0.44 0.37 0.37 0.37 0.33 0.30 0.31 0.32 0.35 0.37", "r²SCAN, half a hole": "0.00 0.00 0.00 0.00 0.01 0.03 0.07 0.13 0.24 0.39 0.56 0.75 0.91 1.04 1.17 1.14 1.05 0.89 0.63 0.47 0.52 0.67 0.79 0.85 0.86 0.83 0.80 0.78 0.80 0.76 0.65 0.54 0.50 0.49 0.44 0.39 0.38 0.38 0.39 0.41 0.40", "LAK, whole hole": "0.00 0.00 0.00 0.00 0.00 0.01 0.04 0.09 0.19 0.39 0.64 0.88 1.06 1.10 1.02 0.87 0.71 0.60 0.51 0.42 0.43 0.57 0.68 0.69 0.67 0.65 0.64 0.61 0.60 0.58 0.53 0.44 0.37 0.36 0.37 0.33 0.29 0.30 0.32 0.34 0.36"}, "peaks_in_eV_(and_Mb)": {"r²SCAN, whole hole": "534.5 (1.12), 539.4 (0.74)", "r²SCAN, half a hole": "535.1 (1.18), 539.7 (0.86)", "LAK, whole hole": "534.4 (1.11), 539.2 (0.69)"}, "edge_eV": {"r²SCAN, whole hole": 532.22, "r²SCAN, half a hole": 532.03, "LAK, whole hole": 532.17}, "mean_energy_eV": {"r²SCAN, whole hole": 538.78, "r²SCAN, half a hole": 539.04, "LAK, whole hole": 538.75}}, "absorption_with_the_defect": {"cross-section_in_Mb_at_every_0.5_eV_from_528_eV": {"r²SCAN, whole hole": "0.00 0.00 0.00 0.00 0.00 0.01 0.06 0.20 0.43 0.62 0.74 0.84 0.89 1.06 1.07 0.79 0.67 0.67 0.64 0.57 0.53 0.57 0.61 0.64 0.65 0.62 0.59 0.54 0.49 0.49 0.47 0.40 0.33 0.29 0.30 0.34 0.36 0.35 0.33 0.33 0.37", "r²SCAN, half a hole": "0.00 0.00 0.00 0.00 0.02 0.06 0.15 0.34 0.53 0.61 0.70 0.75 0.86 1.14 1.23 1.05 0.86 0.80 0.74 0.64 0.64 0.69 0.75 0.81 0.79 0.75 0.71 0.66 0.67 0.64 0.56 0.47 0.39 0.37 0.39 0.41 0.41 0.38 0.38 0.42 0.41", "LAK, whole hole": "0.00 0.00 0.00 0.00 0.00 0.02 0.08 0.23 0.46 0.63 0.74 0.84 0.90 1.06 0.98 0.72 0.63 0.63 0.62 0.54 0.52 0.56 0.59 0.61 0.60 0.59 0.56 0.52 0.48 0.48 0.46 0.40 0.33 0.29 0.30 0.34 0.36 0.34 0.32 0.32 0.36"}, "peaks_in_eV_(and_Mb)": {"r²SCAN, whole hole": "534.7 (1.12), 539.9 (0.65), 546.0 (0.36)", "r²SCAN, half a hole": "534.9 (1.24), 539.6 (0.81), 545.6 (0.41)", "LAK, whole hole": "534.6 (1.07), 539.7 (0.61), 545.9 (0.36)"}, "edge_eV": {"r²SCAN, whole hole": 531.63, "r²SCAN, half a hole": 531.29, "LAK, whole hole": 531.55}, "mean_energy_eV": {"r²SCAN, whole hole": 538.46, "r²SCAN, half a hole": 538.58, "LAK, whole hole": 538.42}}, "change_from_the_perfect_film_eV": {"edge": {"r²SCAN, whole hole": -0.59, "r²SCAN, half a hole": -0.74, "LAK, whole hole": -0.62}, "mean energy": {"r²SCAN, whole hole": -0.32, "r²SCAN, half a hole": -0.46, "LAK, whole hole": -0.32}}, "run_times": ["r²SCAN ground state, with core levels and field gradients, in VASP, 2 runs (161 to 162 atoms): 472 to 709 s each on 16 vCPUs (AMD EPYC).", "r²SCAN single point with a core hole, and its absorption at that density, in VASP, 2 runs (161 to 162 atoms): 1,949 to 1,983 s each on 16 vCPUs (AMD EPYC, Intel Xeon).", "r²SCAN single point with half a core hole, and its absorption at that density, in VASP, 2 runs (161 to 162 atoms): 1,764 to 2,029 s each on 16 vCPUs (AMD EPYC).", "LAK single point with a core hole, and its absorption at that density, in VASP, 2 runs (161 to 162 atoms): 2,202 to 2,395 s each on 16 vCPUs (AMD EPYC, Intel Xeon).", "LAK ground state, with core levels and field gradients, in VASP, 2 runs (161 to 162 atoms): 496 to 606 s each on 16 vCPUs (AMD EPYC, Intel Xeon)."]}